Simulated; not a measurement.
{"property": "core-level binding energies and their shifts (XPS)", "surface": "bare Ge(100), with buckled dimers (p(2×2))", "species": "SiI4 (silicon tetraiodide), after a reaction on the surface. It is split into I2Si (bonded to the surface's Ge) and 2 × I (bonded to the surface's Ge). Within the adsorbate 2 I–Si bonds opened.", "structure_from": "r²SCAN+rVV10 in our DFT code relaxed it, after a search with a learned potential. That search was for the whole adsorbate and met this product on the way, so other products may lie lower, and the barrier to it wasn't calculated. In that functional it lies at -2.93 eV from the clean slab and the free adsorbate.", "series": ["Core levels of the products of the adsorption of the compounds SiX4 on bare Ge(100), with buckled dimers (p(2×2)), changing the ligands", "Core levels of the products of the adsorption of the compounds MI4 on bare Ge(100), with buckled dimers (p(2×2)), changing the central atom M"], "slab": "The slab was cut from the bulk crystal, with 7 atomic layers and an H-capped back. The lowest 2 layers and their H are held. Here its cell has 56 Ge, 16 H, Si and 4 I in all, on 1.28 nm², which makes 0.78 of the added species per nm². The p(2×2) buckling stands in for the real face's closely related c(4×2).", "definition": "A binding energy is the energy that takes one electron out of that atom's core shell, with the other electrons relaxed and the nuclei held, as in the main line of an X-ray photoelectron spectrum (XPS). It counts from the clean face's vacuum level, with the substrate's own lines held where they are on the clean face, as spectra are aligned in practice. A measured spectrum counts from the sample's Fermi level, and so lies several eV lower, so it's the distances between the lines here, the substrate's included, that compare with one. A shift is this line less the other, so that a positive one is a higher binding energy. Its initial-state part is the change in the depth of the shell's Kohn–Sham level without a hole, and its final-state part is the rest, which is negative where the hole is better screened. Satellites, multiplets and vibrations are left out.", "method": "Plane-wave PAW DFT in VASP 6.6.1, in r²SCAN, HSE06 and PBEsol, all on that one structure, with a cutoff of 450 eV, real-space projectors, Gaussian smearing of 0.05 eV, a shifted 2×2 mesh, and the Coulomb kernel cut off across the vacuum. The PAW files are Ge_d, H, Si_GW and I. Each energy is the difference of two self-consistent total energies, with and without the hole (ΔSCF). The hole is spherical and has no spin, and the rest of the core is frozen. The runs have no spin. The electron leaves the slab. Our own classical correction turns the thin slab, with a hole in every cell, into a thick solid with one hole. It treats the hole as a charge in a layered dielectric (after Komsa and Pasquarello, Phys. Rev. Lett. 110, 095505, 2013), whose permittivity is the slab's own answer to a field in r²SCAN. With a hole the bands' fillings are held, with few or no empty bands, so VASP's warnings of too few bands and of their order are expected. The energy is minimised until a step gains under 3 meV, or for at most 16 steps (twice, if those still gain over 30), in PBEsol from the ground state's orbitals, and then in each other functional from the last one's. That aims at the state which grows out of the ground state, though where the hole pulls an empty level down, electrons can drift into it. Ge's 3d shell is in the valence, so a hole in its 3p shell stands in for one in 3d. HSE06 took one point of that mesh, plus r²SCAN's change from there to the whole mesh. Charges are Bader's, from critic2, and count the hole's own. They're only a rough guide to a shift, since a hole makes its atom's basin swell, and the border between two atoms of one element moves easily. So a species' gain of Bader electrons overstates what the hole draws from the slab, most of all where its atom is bonded to the surface. A bond here is a distance within about 0.4 Å of the sum of two covalent radii.", "scale": "The calculation gives only differences, so each functional is made to match one measured line of each element, which no shift depends on: Si 2p3/2 at 107.1 eV in SiH4 gas (our estimate from the 107.3 eV that Ozaki et al., 2016 give for Si 2p, which we take for the doublet's centre); I 3d5/2 at 627.56 eV in HI gas (as given by Beach, 1985); Ge 3d5/2 at 36.85 eV in GeH4 gas (our estimate from the unresolved doublet's 36.9 eV in Perry and Jolly, 1973, on a later calibration).", "known_errors": "Our lab check was on bare and ended faces of Si, Ge, diamond and SiC, small organic molecules on Si and Ge, and bare III–V faces. r²SCAN missed 31 measured shifts between two lines of one element in one sample by 0.12 eV on average, or 25% of their mean size (HSE06 by 0.12 eV and PBEsol by 0.14 eV), and by 0.6 at most, and had the right sign in 24 of the 25 of 0.2 eV or more. It missed 6 distances between lines of unlike elements by 0.17 eV on average, or 0.06% (HSE06 by 0.16 eV and PBEsol by 0.24 eV), and by 0.3 at most. In a change of those from one species or surface to another it missed by 0.23 eV, or 25% of the changes' mean size. That met our own marks. It had no case like this one, with such a species on this sort of substrate, so these values' errors may be larger. On the molecules by which we chose the PAW files, r²SCAN's shifts differed on average from those of all-electron PySCF, whose whole core relaxes, by 0.18 eV for Si (7%; 6 molecules; 0.11 eV in the final-state part alone), 0.05 eV for I (1%; 3 molecules; 0.32 eV in the final-state part alone) and 0.04 eV for Ge (1%; 5 molecules; 0.10 eV in the final-state part alone). In tests on a few insulators and semiconductors, a line moved by 0.03 eV on average and 0.16 at most with the holes twice as far apart, at the same coverage (21 holes, in PBEsol); by 0.03 eV on average and 0.10 at most with a thicker slab (9 holes, in PBEsol); by 0.01 eV on average and 0.08 at most with a finer k-mesh (15 holes, in PBEsol); by 0.03 eV on average and 0.13 at most with a cutoff of 600 eV and exact projectors (9 holes, in r²SCAN). No shift of a surface species from a free molecule was checked against measurements, and such a one also has the error of the face's vacuum level. The lines are for this coverage, and include the field of the species in the other cells. In three PBEsol tests outside metals, a quarter of the coverage moved a line by 0.14 to 0.37 eV, or 14 to 27% of the species' change to the vacuum level. A line also depends on its structure: bonds 0.02 Å shorter moved one molecule's Hf 4f by 0.22 eV.", "substrate": {"about": "Its own lines are of a hole on one atom near the clean slab's middle, which is only 4 Å under its outermost atoms, moved by their initial-state shifts to the mean of that element's atoms there.", "binding_energy_eV": {"Ge 3d5/2": {"r²SCAN": 33.8, "HSE06": 33.82, "PBEsol": 33.82}}, "standard_deviation_of_those_atoms'_levels_in_r²SCAN_eV": {"Ge": 0.07}, "electronic_permittivity_in_the_slab's_middle_in_r²SCAN": 15.4, "change_of_the_vacuum_level_from_the_clean_face's_in_r²SCAN_eV": 0.25}, "lines": [{"line": "Si 2p3/2", "atom": "Si1", "which_is": "Si in I2Si, bonded to 2 I, and to Ge of the surface", "atoms_like_it_with_itself": 1, "bond_lengths_ang": {"I": [2.71, 2.74], "surface Ge": [2.48]}, "height_over_the_clean_face's_outermost_heavy_atom_ang": 2.0, "binding_energy_eV": {"r²SCAN": 105.26, "HSE06": 105.43, "PBEsol": 105.33}, "shifts": [{"from": "free SiI4's Si bonded to 4 I", "eV": {"r²SCAN": -3.53, "HSE06": -3.47, "PBEsol": -3.38}, "initial-state_part_in_r²SCAN_eV": -1.79, "final-state_part_in_r²SCAN_eV": -1.74}], "in_r²SCAN": {"bader_charge_without_and_with_the_hole_e": [0.58, 0.17], "species'_gain_of_bader_electrons_with_the_hole": 0.72, "correction_for_the_hole's_images_already_included_eV": 2.45}}, {"line": "I 3d5/2", "atom": "I2", "which_is": "I, bonded to Ge of the surface", "atoms_like_it_with_itself": 2, "bond_lengths_ang": {"surface Ge": [2.59]}, "height_over_the_clean_face's_outermost_heavy_atom_ang": 1.8, "binding_energy_eV": {"r²SCAN": 623.89, "HSE06": 623.83, "PBEsol": 623.88}, "shifts": [{"from": "free SiI4's I bonded to Si", "eV": {"r²SCAN": -2.62, "HSE06": -2.7, "PBEsol": -2.63}, "initial-state_part_in_r²SCAN_eV": -0.75, "final-state_part_in_r²SCAN_eV": -1.87}], "in_r²SCAN": {"bader_charge_without_and_with_the_hole_e": [-0.38, 0.15], "species'_gain_of_bader_electrons_with_the_hole": 0.35, "range_of_the_like_atoms'_initial-state_shifts_from_this_one_eV": [0.0, 0.18], "correction_for_the_hole's_images_already_included_eV": 2.52}}, {"line": "I 3d5/2", "atom": "I3", "which_is": "I in I2Si, bonded to Si, and to Ge of the surface", "atoms_like_it_with_itself": 2, "bond_lengths_ang": {"Si": [2.74], "surface Ge": [2.77]}, "height_over_the_clean_face's_outermost_heavy_atom_ang": 2.1, "binding_energy_eV": {"r²SCAN": 624.6, "HSE06": 624.54, "PBEsol": 624.55}, "shifts": [{"from": "free SiI4's I bonded to Si", "eV": {"r²SCAN": -1.92, "HSE06": -2.0, "PBEsol": -1.96}, "initial-state_part_in_r²SCAN_eV": 0.24, "final-state_part_in_r²SCAN_eV": -2.16}], "in_r²SCAN": {"bader_charge_without_and_with_the_hole_e": [-0.33, 0.12], "species'_gain_of_bader_electrons_with_the_hole": 0.39, "correction_for_the_hole's_images_already_included_eV": 2.52}}, {"line": "Ge 3d5/2", "atom": "Ge4", "which_is": "surface Ge bonded to 3 Ge, and to I of the species", "atoms_like_it_with_itself": 4, "bond_lengths_ang": {"Ge": [2.47, 2.47, 2.51], "species I": [2.77]}, "height_over_the_clean_face's_outermost_heavy_atom_ang": -0.7, "binding_energy_eV": {"r²SCAN": 34.04, "HSE06": 34.13, "PBEsol": 34.03}, "shifts": [{"from": "the substrate's own line", "eV": {"r²SCAN": 0.24, "HSE06": 0.31, "PBEsol": 0.2}, "initial-state_part_in_r²SCAN_eV": 0.24, "final-state_part_in_r²SCAN_eV": 0.0}], "in_r²SCAN": {"bader_charge_without_and_with_the_hole_e": [0.14, -0.15], "range_of_the_like_atoms'_initial-state_shifts_from_this_one_eV": [-0.08, 0.09], "correction_for_the_hole's_images_already_included_eV": 2.35}}, {"line": "Ge 3d5/2", "atom": "Ge5", "which_is": "surface Ge bonded to 3 Ge, and to Si of the species", "atoms_like_it_with_itself": 1, "bond_lengths_ang": {"Ge": [2.43, 2.45, 2.51], "species Si": [2.48]}, "height_over_the_clean_face's_outermost_heavy_atom_ang": -0.5, "binding_energy_eV": {"r²SCAN": 33.56, "HSE06": 33.6, "PBEsol": 33.59}, "shifts": [{"from": "the substrate's own line", "eV": {"r²SCAN": -0.24, "HSE06": -0.22, "PBEsol": -0.23}, "initial-state_part_in_r²SCAN_eV": -0.26, "final-state_part_in_r²SCAN_eV": 0.02}], "in_r²SCAN": {"bader_charge_without_and_with_the_hole_e": [-0.08, -0.47], "correction_for_the_hole's_images_already_included_eV": 2.37}}], "agreement_of_the_functionals": {"shifts_whose_sign_they_agree_on": 5, "shifts_whose_sign_they_disagree_on": 0, "their_mean_span": "0.09 eV, or 5% of the shifts' mean size"}, "clean_face's_top_atoms'_binding_energies_in_r²SCAN_eV": ["Ge bonded to 3 Ge, 0.0 Å deep: 33.29", "Ge bonded to 4 Ge, 1.6 Å deep: 33.65", "Ge bonded to 3 Ge, 0.8 Å deep: 33.86"], "structure": {"about": "In Å, with z along the outward normal. The atoms with lines are numbered, and the rest of the species and the slab's nearest atoms follow.", "cell_ang": [[11.313, 0.0, 0.0], [0.0, 11.313, 0.0], [0.0, 0.0, 22.0]], "atoms": ["Si1 0.00 0.00 0.00", "I2 -3.33 -2.30 -0.16", "I3 1.86 -2.01 0.12", "Ge4 1.78 -2.17 -2.64", "Ge5 0.01 -0.39 -2.45", "I 1.63 2.17 -0.08", "I -3.05 2.63 -0.13", "Ge 1.01 1.38 -3.79", "Ge -1.82 -1.44 -3.68", "Ge 0.74 -4.23 -3.55", "Ge 3.83 -1.18 -3.59", "Ge -3.65 3.23 -2.56", "Ge -2.59 -3.40 -2.38", "Ge 2.98 2.06 -2.49", "Ge -0.44 -2.79 -5.18", "Ge 2.41 0.00 -5.23"]}, "run_times": ["the ground state of a slab in VASP, in PBEsol and then r²SCAN, with its answer to a field (77 atoms): 1,031 s on 16 vCPUs (Intel Xeon).", "the ground state of a slab in VASP, in PBEsol and then r²SCAN and then HSE06 (77 atoms): 2,353 s on 16 vCPUs (AMD EPYC).", "a core hole of a slab in VASP, in PBEsol and then r²SCAN, 5 runs (77 atoms): 447 to 654 s each on 16 vCPUs (AMD EPYC, Intel Xeon).", "a core hole of a slab in VASP, in PBEsol and then r²SCAN and then HSE06, 5 runs (77 atoms): 1,230 to 1,580 s each on 16 vCPUs (Intel Xeon)."]}